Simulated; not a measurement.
{"formula": "MnNp2I8", "space_group": "C2/m", "property": "magnetic ordering temperature, exchange couplings and magnons", "method": {"name": "r²SCAN+U+rVV10 (U = 1.7 eV on Mn) fit to collinear orders' energies, with a classical Monte Carlo", "program": "The DFT code and UppASD 6.0.2", "known_error": "On oxides and fluorides with a U it was mostly too low, and came within a quarter of the measured ordering temperature for 7 of 9 in our first test but only 1 of 11 in a second, where it gave 0.1 to 2 times the measured one, and it was far too high for a ferromagnetic iodide."}, "notes": ["These values belong to the calculated collinear order, which may well not be the real one, and another order would have others.", "The couplings are from the energies of collinear orders, with the relaxed crystal held. 21 runs were made, in cells of up to 22 atoms. The k-meshes have 12 to 36 points.", "The Curie–Weiss temperature is much rougher than an ordering temperature, and can have the wrong sign where couplings compete.", "With a U the couplings and magnons may still be too strong. Classical spins order too low, which can hide that in the temperature.", "The remaining notes are on the crystal's structure and ground state.", "A partly filled 5f shell has several states in r²SCAN, and a calculation can end in one that is up to 0.1 eV per atom above the lowest, with another gap and another ranking of the magnetic orders.", "The ground state's moments on neptunium are the spins alone, without the orbital moments that spin–orbit coupling brings. The real moments on neptunium, and their order, may be quite different, or they may vanish.", "r²SCAN puts the filled 5f levels of neptunium too high and the empty ones too low, so the real gap may be much wider than r²SCAN's, as it was by 1.5 to 2 eV in our tests of three dioxides.", "The ground state leaves out spin–orbit coupling, which may narrow its gap.", "r²SCAN+U+rVV10 can choose the wrong magnetic order, or give one to a crystal that really has none."], "caution": "Some of these results are doubtful; see the notes after them.", "structure": {"cell": {"a": 23.331, "b": 4.268, "c": 8.449, "beta": 96.38}, "sites": [["Mn", "2a", 0, 0, 0], ["Np", "4i", 0.3447, 0, 0.6769], ["I", "4i", 0.1063, 0, 0.5395], ["I", "4i", 0.1268, 0, 0.0309], ["I", "4i", 0.2595, 0, 0.3122], ["I", "4i", 0.4918, 0, 0.7663]], "relaxed_in": "r²SCAN+U+rVV10 (U = 1.7 eV on Mn)", "starting_structure": "a calculated one from the Alexandria database"}, "values": {"curie_temperature_K": null}, "ground_state": {"method": "r²SCAN+U+rVV10", "program": "dft", "energy_above_hull_meV_per_atom": 0, "magnetic_order": "ferromagnetic", "kind_of_order_is_decided_in_this_method": false}, "notes_on_the_results": {"notes": ["The fit is too poor for any of the figures below to be given as a value. Such a misfit comes from couplings of more than two spins, from orbitals that are filled differently in different orders, or from longer couplings than could be fitted.", "They are fitted to E = −Σ J e·e over pairs of unit vectors, so a positive J favours parallel spins. There are 7 couplings, out to 8.1 Å, which take in those of longer bonds. Of the couplings, 4 are too small to tell from none, and taken as none. The fit has no separate term for 2 bonds within that reach, the shortest at 7.71 Å, so their couplings are either missing or taken in by others. The model lacks a coupling between spins two steps apart along a row of neighbours, at 8.5 Å, which no order in a merely doubled cell can show. The fit misses the energies by 0.55 meV per spin, where those energies span 5.4 meV per spin. The spins are Mn 5.0 and Np 4.0 μB, by the orders' net moments. Spin–orbit coupling is left out, and the functional describes the f moments of Np badly, so what follows may be far from the truth.", "The chief couplings in meV, each with the first atom's number of such neighbours: Np–Np +1.83 (2 at 4.27 Å), +1.36 (2 at 5.48 Å); Mn–Np +0.74 (4 at 4.79 Å).", "All of one atom's couplings add up to: Mn +2.96, Np +7.86 meV.", "In the model this order is stable against every small turn, so no spiral, canting or other order lies lower.", "In a classical Monte Carlo (UppASD) it orders at 10 K, against 27 K in mean field. In one direction its order has next to no stiffness, since its layers or chains are hardly coupled or since couplings cancel, and a lone layer or chain of such spins never quite orders. So the Monte Carlo's figure is only an estimate: the temperature at which the order spreads across the finite sample that was simulated, or across one of its layers. Whether and where the real crystal orders would depend on its anisotropy and on quantum fluctuations, which are left out. The Curie–Weiss temperature is +22 K for these classical spins.", "Magnons, by UppASD's linear spin-wave theory without anisotropy: their band is 5.9 meV wide, and some spins twist almost freely, at least in one direction, so no stiffness is given for the long waves.", "With the same couplings, quantum spins that all had one S would have mean-field and Curie–Weiss temperatures (S + 1)/S times as large as these classical ones. But the model's moments differ in size, and if the real spins do too, no such factor holds.", "The remaining notes are on the crystal's structure and ground state.", "The crystal's relaxation moved far from the starting structure.", "The magnetic order is undecided, since the runs disagree on how the lowest states rank."]}, "run_times": {"this_property": ["r²SCAN+U+rVV10 single point, 19 runs (22 atoms, spin-polarised): from 62 s (18 k-points) to 21 min (12 k-points) on 16 vCPUs, summing to 1.8 h.", "r²SCAN+U+rVV10 single point, 2 runs (11 atoms, 36 k-points, spin-polarised): 4.0 to 4.2 min each on 4 vCPUs (Intel Xeon).", "UppASD, classical Heisenberg Monte Carlo temperature scan with the model's ground state and spin waves (3 spins and 8 couplings per cell, supercells of some thousands of spins): 23 s on 16 vCPUs (AMD EPYC).", "Together these used 30 vCPU-hours."]}}